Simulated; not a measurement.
{"formula": "LiMgRhH6", "space_group": "P-43m", "property": "relaxed structure and formation energy", "method": {"name": "r²SCAN", "program": "dft", "known_error": "On compounds other than oxides and halides in our tests, it missed measured formation enthalpies by 0.06 eV per atom and volumes by 1.6% on average. Its competing phases and elements may have used any of our builds. Put on one zero, their energies agreed within 0.13 meV per atom in nine of ten, but about one magnetic run in fifty ended in another state."}, "notes": ["A learned potential took the relaxation's first steps, and DFT finished it. No distortion of lower symmetry was looked for, except any that an order of spins or orbitals brings, so the crystal may be unstable against one.", "The hull is built from a list of measured and predicted phases of these elements, in the same method. Most of those were relaxed by a learned potential and then loosely by DFT, which in a few left the potential's cell as it was.", "In our tests the cohesive energies of 22 transition metals missed by 0.4 eV per atom on average, and a compound carries its elements' errors in proportion.", "The formation energy leaves out zero-point energy, which matters with so much hydrogen.", "A label such as Li1 counts that element's sites, in the structure's order.", "The formation energy is relative to bcc Li, hcp Mg, fcc Rh and H₂ molecules.", "Our list of phases has no other structure of this formula, so none was compared.", "The gap in r²SCAN is typically 20 to 30% too narrow, by our tests."], "structure": {"cell": {"a": 6.612}, "sites": [["Li", "1a", 0, 0, 0], ["Li", "3d", 0.5, 0, 0], ["Mg", "1b", 0.5, 0.5, 0.5], ["Mg", "3c", 0, 0.5, 0.5], ["Rh", "4e", 0.2581, 0.2581, 0.2581], ["H", "12i", 0.2512, 0.2512, 0.505], ["H", "12i", 0.2529, 0.2529, 0.0113]], "relaxed_in": "r²SCAN", "before_relaxation": {"source": "a guess, made by putting other elements into another crystal's structure, and relaxing or resizing it with learned potentials", "space_group": "P-43m", "cell": {"a": 6.612}, "sites": [["Li", "1a", 0, 0, 0], ["Li", "3d", 0.5, 0, 0], ["Mg", "1b", 0.5, 0.5, 0.5], ["Mg", "3c", 0, 0.5, 0.5], ["Rh", "4e", 0.2579, 0.2579, 0.2579], ["H", "12i", 0.2504, 0.2504, 0.5046], ["H", "12i", 0.2527, 0.2527, 0.011]]}}, "values": {"formation_energy_eV_per_atom": -0.406, "energy_above_hull_meV_per_atom": 0, "cohesive_energy_eV_per_atom": 2.93, "band_gap_eV": 3.23, "gap_is_direct": false, "least_direct_gap_eV": 3.76, "density_g_per_cm3": 3.22, "volume_Å3_per_atom": 8.03, "magnetic_order": "none", "dimensions_of_bonding": 3, "is_polar": false, "nearest_neighbours_Å": {"Rh–H": 1.63, "Mg–H": 2.31, "Li–H": 2.34}, "neighbours": {"Li1 and Li2": "12 H at 2.34 to 2.37 Å [LiH₁₂ cuboctahedron]", "Mg1 and Mg2": "12 H at 2.31 to 2.34 Å [MgH₁₂ cuboctahedron]", "Rh": "6 H at 1.63 Å [RhH₆ octahedron]", "H1": "1 Rh at 1.63 Å, 3 Mg (1 at 2.33 and 2 at 2.34 Å) and 1 Li at 2.35 Å", "H2": "1 Rh at 1.63 Å, 1 Mg at 2.31 Å and 3 Li (2 at 2.34 and 1 at 2.37 Å)"}, "shortest_distances_of_other_pairs_Å": {"Mg–Rh": 2.77, "Li–Rh": 2.9, "Li–Li": 3.31, "Li–Mg": 3.31, "Mg–Mg": 3.31}, "lowest_mixture_of_other_formulas": [{"formula": "Mg3Rh2H12", "space_group": "R3m", "share_of_atoms": 0.63, "formation_energy_eV_per_atom": -0.324, "structure_is_from": "our own calculations"}, {"formula": "Li3RhH6", "space_group": "Pnma", "share_of_atoms": 0.37, "formation_energy_eV_per_atom": -0.474, "structure_is_from": "the Materials Project"}], "energy_above_that_mixture_meV_per_atom": -26}, "notes_on_the_results": {"notes": ["Through its 12 H, Li1 shares faces with 6 Li and 4 Rh, and corners with 12 Mg. Through its 12 H, Li2 shares faces with 2 Li, 4 Mg and 4 Rh, and corners with 8 Li and 4 Mg. Through its 12 H, Mg1 shares faces with 6 Mg and 4 Rh, and corners with 12 Li. Through its 12 H, Mg2 shares faces with 4 Li, 2 Mg and 4 Rh, and corners with 4 Li and 8 Mg. Through its 6 H, Rh shares faces with 4 Li and 4 Mg.", "The relaxed crystal is itself among the listed phases, one built by analogy with a form of LiMgIrH₆.", "No moments survive from a start with parallel spins.", "The band gap is indirect, from a point near k = (0.38, 0.38, 0) to Γ. The least direct gap lies at Γ. Here k is in the reciprocal axes of the conventional cell."]}, "run_times": {"relaxation_and_ground_state": ["The learned potential PET-MAD, first guess at the structure, which DFT may not use (36 atoms): 22 s on 4 vCPUs (AMD EPYC).", "r²SCAN single point, 2 runs (36 atoms): 17 s (32 k-points, spin-polarised) and 17 s (128 k-points) on 4 vCPUs (Intel Xeon).", "r²SCAN relaxation (36 atoms, 32 k-points, 5 steps): 18 s on 4 vCPUs (Intel Xeon).", "r²SCAN single point with band energies (36 atoms, 32 k-points, bands at 20 k-points): 6 s on 16 vCPUs (AMD EPYC).", "r²SCAN single point with band energies (36 atoms, 32 k-points, bands at 11 k-points): 20 s on 4 vCPUs (Intel Xeon).", "Together these used 7.9 vCPU-minutes."]}}